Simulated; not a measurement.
{"formula": "Sc3ZnGa", "space_group": "Cmcm", "property": "a calculation that gave no result", "of": {"calculation": "magnetocrystalline anisotropy", "settings": {"functional": "r2SCAN", "self-consistent": false}}, "method": {"name": "magnetocrystalline anisotropy, for the crystal as relaxed in r²SCAN", "program": "dft"}, "notes": ["The remaining notes are on the crystal's structure and ground state.", "r²SCAN can give a metal moments that are too large, or that the real one lacks, and can choose the wrong order."], "structure": {"cell": {"a": 4.757, "b": 17.533, "c": 4.757}, "sites": [["Sc", "4c", 0, 0.0622, 0.25], ["Sc", "4c", 0, 0.2504, 0.25], ["Sc", "4c", 0, 0.4386, 0.25], ["Zn", "4c", 0, 0.8474, 0.25], ["Ga", "4c", 0, 0.6547, 0.25]], "relaxed_in": "r²SCAN", "starting_structure": "a calculated one from the Alexandria database"}, "ground_state": {"method": "r²SCAN", "program": "dft", "energy_above_hull_meV_per_atom": 48, "magnetic_order": "ferromagnetic"}, "notes_on_the_results": {"notes": ["The anisotropy is not settled, since the spins' response to spin–orbit coupling could not be solved."]}, "run_times": {"this_calculation": ["r²SCAN single point with force-theorem magnetic anisotropy, stopped by an error (10 atoms, 288 k-points, spin-polarised): 43 s on 16 vCPUs (AMD EPYC)."]}}